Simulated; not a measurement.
{"formula": "MnPt", "space_group": "P4/mmm", "property": "a calculation that gave no result", "of": {"calculation": "a random alloy's supercell", "settings": {"element": "Mn", "by": "Co", "share": 0.75}}, "method": {"name": "a random alloy's supercell, for the crystal as relaxed in r²SCAN", "program": "dft"}, "notes": ["The remaining notes are on the crystal's structure and ground state.", "r²SCAN can give a metal moments that are too large, or that the real one lacks, and can choose the wrong order.", "r²SCAN's large moments on Mn made several metals' volumes over 5% too large in our tests."], "structure": {"cell": {"a": 2.834, "c": 3.659}, "sites": [["Mn", "1a", 0, 0, 0], ["Pt", "1d", 0.5, 0.5, 0.5]], "relaxed_in": "r²SCAN", "starting_structure": "a measured one from the Crystallography Open Database"}, "ground_state": {"method": "r²SCAN", "program": "dft", "energy_above_hull_meV_per_atom": 0, "magnetic_order": "antiferromagnetic"}, "notes_on_the_results": {"notes": ["It was stopped before it finished."]}, "run_times": {"this_calculation": ["The learned potential PET-OMat, first guess at the structure, which DFT may not use (2 atoms): 10 s on 4 vCPUs (Intel Xeon).", "r²SCAN single point, 14 runs: from 2 s (2 atoms, 360 k-points, spin-polarised) to 18 s (4 atoms, 1,600 k-points, spin-polarised, light settings) on 4 vCPUs, summing to 2.4 min.", "r²SCAN single point, 2 runs (8 atoms, spin-polarised, light settings): 9 s (700 k-points) and 15 s (896 k-points) on 16 vCPUs (AMD EPYC).", "r²SCAN relaxation, 3 runs (spin-polarised): from 17 s (4 atoms, 726 k-points, 5 steps) to 38 s (2 atoms, 3,380 k-points, 4 steps) on 4 vCPUs, summing to 83 s.", "r²SCAN relaxation, 2 runs (spin-polarised): 26 s (2 atoms, 7,776 k-points, 4 steps) and 48 s (4 atoms, 3,888 k-points, 5 steps) on 16 vCPUs (AMD EPYC).", "r²SCAN single point with band energies (2 atoms, 7,776 k-points, bands at 643 k-points, spin-polarised): 24 s on 4 vCPUs (AMD EPYC).", "The learned potential PET-OMat, relaxations of the shaken end members, with the choice of their supercell, 2 runs (64 atoms): 17 to 18 s each on 4 vCPUs (Intel Xeon).", "icet and the learned potential PET-OMat, search for a special quasirandom structure, and its relaxation to start DFT from, 2 runs (64 atoms): 22 to 23 s each on 4 vCPUs (Intel Xeon).", "r²SCAN relaxation, with its SCF unconverged, 4 runs (64 atoms, 48 k-points, spin-polarised): 3.1 to 6.3 h each on 16 vCPUs (AMD EPYC), summing to 18 h.", "r²SCAN relaxation, out of memory, 2 runs (64 atoms, 48 k-points, spin-polarised): 6 to 8 s each on 32 vCPUs (AMD EPYC).", "Together these used 292 vCPU-hours."]}}